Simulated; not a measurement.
{"formula": "Zr6CuTe2", "space_group": "P-62m", "property": "phonon-limited electrical resistivity", "method": {"name": "An attempt at harmonic phonons and their coupling to the electrons by linear response in PBEsol, with spin–orbit coupling, and then at the Boltzmann equation, whose result our own script scales to the converged plasma energy", "program": "dft"}, "notes": ["The second relaxation has no spin–orbit coupling.", "It's in PBEsol since we don't run r²SCAN's linear response with spin–orbit coupling."], "caution": "Some of these results are doubtful; see the notes after them.", "structure": {"cell": {"a": 7.654, "c": 3.818}, "sites": [["Zr", "3f", 0.4078, 0, 0], ["Zr", "3g", 0.7604, 0, 0.5], ["Cu", "1a", 0, 0, 0], ["Te", "2d", "1/3", "2/3", 0.5]], "relaxed_in": "r²SCAN", "starting_structure": "a calculated one from the Alexandria database"}, "values": {"resistivity_300K_microohm_cm": null}, "ground_state": {"method": "r²SCAN", "program": "dft", "energy_above_hull_meV_per_atom": 0, "magnetic_order": "none"}, "notes_on_the_results": {"notes": ["No value is given. Its Fermi surface has features that are too fine for the mesh. There were 2 runs, in which the phonons' mesh, the k-points and the Fermi surface's mesh stood for supercells of the following widths. At 11, 34 and 90 Å, the Fermi surface wasn't well resolved, and λ was 0.31. At 11, 34 and 135 Å, the same happened. No larger mesh was tried, by our limits on a calculation's memory and time.", "The run's numbers follow all the same. They may be far off.", "The DFT code relaxed the crystal again in PBEsol, where its volume is 3.3% smaller. Linear response gave its harmonic phonons and their coupling to the electrons, with spin–orbit coupling, on a mesh that stands for a supercell 11 Å wide. The electrons' smearing of 0.4 eV, with which the phonons were calculated, can hide a weak charge-density wave. For the sums over the Fermi surface, the phonons and their coupling were interpolated onto a much denser mesh.", "By the Boltzmann equation, phonons give a perfect crystal 58.6 μΩ cm at 300 K, as the inverse of its mean conductivity. It is 212 in the plane of a and b, and 23.9 along c.", "Carriers, in PBEsol: a plasma energy of 2.19 eV, 0.59 states per eV per atom at the Fermi level, and a root mean square speed of 0.25 × 10⁶ m/s. The plasma energy is a root mean square over directions. It is 1.19 in the plane of a and b, and 3.41 along c.", "Scattering: λ = 0.31, and λ_tr = 0.32 with each collision counted by how much it turns the current. Half of λ_tr comes from phonons under 18.3 meV. The lifetime, by Drude's formula, is 17.4 fs.", "In μΩ cm, the resistivity is 1207 λ_tr over the square of the plasma energy in eV, times 0.96 for how fully 300 K excites the phonons, and times 0.76 for the rest: the current favours the states that scatter least, and the bands change within kT of the Fermi level. With only the temperature and the phonons' excitation changed, as in Ziman's formula, it rises by 0.362% per K at 300 K, and falls to 8.93 μΩ cm at 77 K, where that formula errs high. Half of the resistivity at 77 K comes from phonons under 15.5 meV.", "The mean free path, weighted by the current, is 6.18 nm. A square wire 8 nm wide along c, the best of three directions at right angles, would have 33.7 μΩ cm, if its walls scatter every electron diffusely. Wires in other directions may differ: in our two tests on cubic metals, they gave up to 7% more in NiAl, and about twice as much in ReO₃.", "By Drude's formula, the resistivity is scaled from the plasma energy on the Fermi surface's mesh to the converged one. The mean free path isn't scaled, and its change with the mesh isn't given. With an eighth of the points on the mesh for the Fermi surface, the resistivity comes out within 1%, and the wire's differs by under 1%. The density of states on the mesh for the Fermi surface is 13% above the converged one, so λ is probably about as much too high. The figure that is given for the states at the Fermi level is the converged one, and not the mesh's. These numbers are from the run at 11, 34 and 135 Å. At q = (0, 0, 0.5) and q = (0.5, 0, 0.5) in the reciprocal axes of the cell that is given, where a distortion would double the primitive cell, the phonons are merely interpolated, so an instability there could be missed."], "on_the_method": {"known_error": "In our tests on 16 heavy metals it gave 0.6 to 1.3 times the measured resistivities, and typically 0.85 times. Those runs had passed the checks that this one failed."}}, "run_times": {"this_property": ["PBEsol single point, 2 runs (9 atoms): 9 s (54 k-points) and 21 s (637 k-points) on 4 vCPUs (Intel Xeon).", "PBEsol relaxation (9 atoms, 250 k-points, 6 steps): 34 s on 4 vCPUs (Intel Xeon).", "PBEsol+SOC DFPT electron–phonon coupling with its ground state, Boltzmann resistivity and Eliashberg equations, 2 runs (9 atoms, 324 k-points, 12-point q-mesh): 53 min (20,736-point fine k- and q-mesh) and 63 min (6,144-point fine k- and q-mesh) on 60 vCPUs (Intel Xeon).", "Together these used 116 vCPU-hours."]}}